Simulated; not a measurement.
{"formula": "Y8MgNi2Al", "space_group": "Imm2", "property": "relaxed structure and formation energy", "method": {"name": "r²SCAN", "program": "dft", "known_error": "On alloys and other crystals with few anions or none in our tests, it missed measured formation enthalpies by 0.05 eV per atom and volumes by 1.5% on average. Its competing phases and elements may have used any of our builds. Put on one zero, their energies agreed within 0.13 meV per atom in nine of ten, but about one magnetic run in fifty ended in another state."}, "notes": ["A learned potential took the relaxation's first steps, and DFT finished it. No distortion of lower symmetry was looked for, except any that an order of spins or orbitals brings, so the crystal may be unstable against one.", "The hull is built from a list of measured and predicted phases of these elements, in the same method. Most of those were relaxed by a learned potential and then loosely by DFT, which in a few left the potential's cell as it was.", "In our tests the cohesive energies of 22 transition metals missed by 0.4 eV per atom on average, and a compound carries its elements' errors in proportion.", "The states at the Fermi level are averaged over about 0.1 eV.", "A label such as Y1 counts that element's sites, in the structure's order.", "Our list of phases has no other structure of this formula, so none was compared."], "structure": {"cell": {"a": 9.544, "b": 9.646, "c": 13.546}, "sites": [["Y", "2a", 0, 0, 0], ["Y", "2a", 0, 0, 0.3739], ["Y", "2b", 0, 0.5, 0.1229], ["Y", "2b", 0, 0.5, 0.7449], ["Y", "4c", 0.1944, 0, 0.7852], ["Y", "4d", 0, 0.1993, 0.5893], ["Y", "8e", 0.1878, 0.1843, 0.1851], ["Y", "8e", 0.1887, 0.3104, 0.937], ["Mg", "4d", 0, 0.3463, 0.3637], ["Ni", "4c", 0.2142, 0, 0.5788], ["Ni", "4d", 0, 0.2155, 0.795], ["Al", "4c", 0.3424, 0, 0.0201]], "relaxed_in": "r²SCAN", "before_relaxation": {"source": "a guess, made by putting other elements into another crystal's structure, and relaxing or resizing it with learned potentials", "space_group": "Imm2", "cell": {"a": 9.512, "b": 9.631, "c": 13.54}, "sites": [["Y", "2a", 0, 0, 0], ["Y", "2a", 0, 0, 0.3747], ["Y", "2b", 0, 0.5, 0.1239], ["Y", "2b", 0, 0.5, 0.7442], ["Y", "4c", 0.195, 0, 0.7857], ["Y", "4d", 0, 0.1991, 0.5899], ["Y", "8e", 0.1882, 0.1843, 0.1852], ["Y", "8e", 0.1891, 0.3089, 0.9374], ["Mg", "4d", 0, 0.3463, 0.3643], ["Ni", "4c", 0.2142, 0, 0.5782], ["Ni", "4d", 0, 0.2166, 0.795], ["Al", "4c", 0.3434, 0, 0.0209]]}}, "values": {"formation_energy_eV_per_atom": -0.251, "energy_above_hull_meV_per_atom": 0, "cohesive_energy_eV_per_atom": 4.22, "band_gap_eV": 0.0, "states_at_fermi_level_per_eV_per_atom": 0.91, "unenhanced_sommerfeld_coefficient_mJ_per_K2_per_mol_of_atoms": 2.16, "density_g_per_cm3": 4.69, "volume_Å3_per_atom": 25.98, "magnetic_order": "none", "dimensions_of_bonding": 3, "is_polar": true, "nearest_neighbours_Å": {"Y–Ni": 2.79, "Mg–Mg": 2.97, "Mg–Al": 2.99, "Y–Al": 3.21, "Y–Mg": 3.34}, "neighbours": {"Y1": "2 Al at 3.28 Å, 10 Y (2 at 3.45, 4 at 3.56 and 4 at 3.60 Å) and 2 Ni at 3.47 Å", "Y2": "2 Mg at 3.34 Å, 2 Ni at 3.45 Å and 10 Y (2 at 3.49 and 8 at 3.59 Å)", "Y3": "2 Ni at 2.79 Å (155° apart), 2 Mg at 3.58 Å and 10 Y (4 at 3.60, 4 at 3.63 and 2 at 3.65 Å)", "Y4": "2 Ni at 2.83 Å (152° apart), 2 Al at 3.40 Å and 10 Y (4 at 3.56, 2 at 3.58 and 4 at 3.66 Å)", "Y5": "3 Ni (2 at 2.79 and 1 at 2.80 Å), 2 Mg at 3.44 Å, 9 Y at 3.45 to 3.76 Å and 1 Al at 3.48 Å", "Y6": "3 Ni (1 at 2.79 and 2 at 2.81 Å), 1 Mg at 3.37 Å, 2 Al at 3.40 Å and 6 Y at 3.44 to 3.62 Å", "Y7": "1 Al at 3.21 Å, 1 Mg at 3.39 Å, 10 Y at 3.44 to 3.63 Å and 2 Ni at 3.47 and 3.50 Å", "Y8": "2 Ni at 2.79 and 2.81 Å (154° apart), 1 Mg at 3.48 Å, 1 Al at 3.52 Å and 10 Y at 3.57 to 3.66 Å", "Mg": "1 Mg at 2.97 Å, 2 Al at 2.99 Å and 9 Y at 3.34 to 3.58 Å [icosahedron]", "Ni1 and Ni2": "9 Y (6 at 2.79 to 2.83 and 3 at 3.45 to 3.50 Å)", "Al": "2 Mg at 2.99 Å, 1 Al at 3.01 Å and 9 Y at 3.21 to 3.52 Å [icosahedron]"}, "lowest_mixture_of_other_formulas": [{"formula": "Y16Mg3Ni4Al", "space_group": "R3m", "share_of_atoms": 0.667, "formation_energy_eV_per_atom": -0.215, "structure_is_from": "the Materials Project"}, {"formula": "Y4NiAl", "space_group": "F-43m", "share_of_atoms": 0.333, "formation_energy_eV_per_atom": -0.316, "structure_is_by_analogy": true}], "energy_above_that_mixture_meV_per_atom": -2}, "notes_on_the_results": {"notes": ["The formation energy is relative to hcp Y (ferromagnetic in r²SCAN, unlike the real metal; the moments lower that metal by about 40 meV per Y atom), hcp Mg, ferromagnetic fcc Ni and fcc Al.", "The relaxed crystal is itself among the listed phases, one built by analogy with a form of Gd₈MgNi₂Al.", "No lower state came from starting with parallel or opposed spins. The first, coarse run had moments, which died in the relaxation."]}, "run_times": {"relaxation_and_ground_state": ["The learned potential PET-OMat, first guess at the structure, which DFT may not use (24 atoms): 7 s on 4 vCPUs (Intel Xeon).", "r²SCAN single point (24 atoms, 16 k-points, spin-polarised): 87 s on 4 vCPUs (AMD EPYC).", "r²SCAN single point, 14 runs: from 16 s (24 atoms, 72 k-points, light settings) to 72 s (24 atoms, 72 k-points, spin-polarised, light settings) on 16 vCPUs (AMD EPYC), summing to 12 min.", "r²SCAN relaxation, 2 runs (24 atoms, 72 k-points, spin-polarised, 6 steps): 2.3 to 2.4 min each on 16 vCPUs (AMD EPYC).", "r²SCAN single point with band energies (24 atoms, 72 k-points, bands at 92 k-points): 43 s on 16 vCPUs (AMD EPYC).", "Together these used 4.7 vCPU-hours."]}}